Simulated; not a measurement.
{"formula": "La3Si2", "space_group": "P4/mbm", "property": "magnetic ordering temperature, exchange couplings and magnons", "method": {"name": "r²SCAN linear response, with a classical Monte Carlo", "program": "The DFT code and UppASD 6.0.2"}, "notes": ["The spins are turned slightly, with all the electrons free to relax, and the energy is mapped on E = −Σ J e·e over pairs of unit vectors, so a positive J favours parallel spins.", "The response is on a k-mesh of 432 points, with 112 empty bands and a smearing of 0.1 eV.", "The Curie–Weiss temperature is much rougher than an ordering temperature, and can have the wrong sign where couplings compete.", "A coupling's neighbours are the number of such pairs that an atom of its first site has, on average.", "An element's sites are numbered as they come in the structure."], "caution": "Some of these results are doubtful; see the notes after them.", "values": {"curie_temperature_K": 42, "mean_field_temperature_K": 59, "curie_weiss_temperature_K": 57, "model_keeps_the_order": true, "magnon_bandwidth_meV": 240, "mean_spins_with_what_they_induce_μB": {"La1": 0.3, "La2": 0.22}, "chief_couplings": [{"pair": "La1–La2", "distance_Å": 3.69, "neighbours": 8, "J_meV": 2.47}, {"pair": "La1–La2", "distance_Å": 5.99, "neighbours": 8, "J_meV": 0.3}, {"pair": "La1–La2", "distance_Å": 8.77, "neighbours": 8, "J_meV": 0.29}, {"pair": "La2–La2", "distance_Å": 3.97, "neighbours": 1, "J_meV": 1.51}, {"pair": "La2–La2", "distance_Å": 4.15, "neighbours": 4, "J_meV": 0.01}, {"pair": "La2–La2", "distance_Å": 4.47, "neighbours": 2, "J_meV": 1.65}, {"pair": "La2–La2", "distance_Å": 5.86, "neighbours": 2, "J_meV": -0.7}, {"pair": "La1–La1", "distance_Å": 7.18, "neighbours": 8, "J_meV": -0.6}]}, "structure": {"cell": {"a": 7.954, "c": 4.47}, "sites": [["La", "2a", 0, 0, 0], ["La", "4h", 0.1763, 0.6763, 0.5], ["Si", "4g", 0.3914, 0.8914, 0]], "relaxed_in": "r²SCAN", "starting_structure": "a calculated one from the Materials Project"}, "ground_state": {"method": "r²SCAN", "program": "dft", "energy_above_hull_meV_per_atom": 12, "magnetic_order": "ferromagnetic", "kind_of_order_is_decided_in_this_method": false}, "notes_on_the_results": {"notes": ["No d or f shell in it has a moment of over 0.25 μB, so the model takes the atoms with the largest moments for its spins. Such moments needn't act as rigid spins, so its temperatures may be far off.", "In this calculation it is a metal.", "All of one atom's couplings add up to: La1 +17.4, La2 +14.0 meV. The model fades them out between 7 and 14 Å, and each sum is of the faded ones, though the chief couplings are given whole.", "In the model this order is stable against every small turn, so no spiral, canting or other order lies lower.", "Moments this small change their size as they turn, which the model leaves out, so the temperatures may be wrong by a factor of two or more. Couplings that oppose this order cancel 33% of those that favour it. The Monte Carlo's figure is sensitive to errors in that share.", "The magnons are from linear spin-wave theory without anisotropy, and the stiffness D of ħω = Dq² is 241 meV Å², the geometric mean of three principal values that run from 70 to 450. That is an exchange stiffness A of 0.50 pJ/m. But the long waves depend too much on distant couplings for that to be given as a value. The higher magnons would be broadened by the electrons' spin flips.", "The remaining notes are on the crystal's structure and ground state.", "The magnetic order is undecided, since the lowest states are too close to rank with confidence. DFT often gives a metal weak moments that the real one lacks, so this one's may not be real."]}, "run_times": {"this_property": ["r²SCAN single point (10 atoms, 48 k-points, spin-polarised, light settings): 23 s on 4 vCPUs (AMD EPYC).", "r²SCAN single point with exchange couplings (10 atoms, 432 k-points, spin-polarised): 26 min on 16 vCPUs (AMD EPYC).", "UppASD, classical Heisenberg Monte Carlo temperature scan with the model's ground state and spin waves (6 spins and 686 couplings per cell, supercells of some thousands of spins): 28 s on 16 vCPUs (AMD EPYC).", "Together these used 7.1 vCPU-hours."]}}